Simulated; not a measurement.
{"material": "amorphous Ti₀.₉Al₀.₁O₁.₉₅ on GaN", "family": "amorphous insulators on GaN and silicon carbide", "design": {"channel": "GaN", "host": "Ti", "guest": "Al", "share": 0.1, "nitrogen": 0}, "what": "one periodic stack of amorphous Ti₀.₉Al₀.₁O₁.₉₅ and GaN(0001), with two interfaces", "formula": "Al4Ga120Ti34H18N120O83", "method": "Quenched from the melt with the learned potential PET-MAD, and partly relaxed in r²SCAN with the channel's inner planes held. The barriers use this stack's line-up, HSE06 edges for the channel, and dielectric-dependent PBE0 edges for the vibrating glass. The channel is two mirrored halves, whose backs are capped with hydrogen and face each other across a gap.", "check_against_measurements": {"summary": "Barriers for holes were compared with 18 photoemission values from three groups, mostly of simple oxides on GaN. A change of insulator within one group's values was 0.63 eV off, against 1.03 eV for predicting no change, but among the metal oxides alone it was hardly better than predicting no change. Barriers for electrons failed the same check (1.6 eV off, no better than no change), and oxynitrides, the interface's own dipole and the other properties are unchecked.", "properties": {"barrier for holes": {"bar": "missed, with an error in a change of 0.63 eV, where 0.5 was allowed and predicting no change gives 1.03", "least_change_taken_as_resolved": "0.65 eV"}}, "failed": {"barrier for electrons": "an error in a change of 1.63 eV, against a bar of 0.50 and 1.60 for predicting no change"}}, "known_limit": "Against 12 measured cases on GaN and SiC, ten of this method's conduction edges were within about 0.8 eV, as often high as low. MgO's was about 3 eV too low, and that of an oxide of Al and Ti 1.5 eV too high. So a change in the barrier for electrons between insulators was no better than predicting none.", "caveats": ["By our own rule, a cell is partly crystallised if its cations' strongest Bragg peak is over half a perfect crystal's. Glassy ones have 0.15 to 0.4 of it, and some lie between.", "The hybrid's gaps of these glasses can miss those of real films by about 2 eV either way. Silica's is 9.9 eV against a measured 8.9 (Afanas'ev and Stesmans, 2000), and MgO's barriers on GaN are 2.3 eV for holes and 0.1 for electrons, against a measured 1.2 and 2.8 (Supardan and colleagues, 2019)."], "why_null": "On GaN, this method put the conduction edge about 3 eV too low for MgO, and 1.5 eV too high for an oxide of Al and Ti, so it gives no barrier for electrons for insulators like those.", "against_photoemission": "This very pair wasn't compared. In the check's TiO₂ on GaN, the insulator's conduction edge over the channel's valence edge is 0.53 eV above one group's measured value, and the barrier for holes is 0.34 eV above one group's measured value. This design may miss by another amount.", "quench_ps": 13.8, "partly_crystallised": false, "strongest_bragg_peak_of_the_cations": 0.276, "barriers_ev": {"electrons": null, "holes": 0.809}, "r2scan_gap_at_one_k_point_ev": 2.225, "largest_force_left_ev_angstrom": 0.067, "structure_from_learned_potential": {"lattice_angstrom": [[9.567, 5.524, 0.0], [-9.567, 5.524, 0.0], [0.0, 0.0, 45.623]], "sites_fractional": [["Ga", 0.0035, 0.5028, 0.6129], ["Ga", 0.1673, 0.8393, 0.6192], ["Ga", 0.9994, 0.0004, 0.6146], ["Ga", 0.1678, 0.3355, 0.6135], ["Ga", 0.3309, 0.6703, 0.613], ["Ga", 0.3323, 0.1738, 0.6146], ["Ga", 0.5034, 0.5084, 0.6169], ["Ga", 0.6691, 0.8357, 0.613], ["Ga", 0.5011, 0.0054, 0.6151], ["Ga", 0.6617, 0.3321, 0.6143], ["Ga", 0.8349, 0.6593, 0.618], ["Ga", 0.8313, 0.1715, 0.6147], ["N", 0.1674, 0.6757, 0.6006], ["N", 0.333, 0.0047, 0.6026], ["N", 0.1643, 0.1678, 0.6], ["N", 0.3355, 0.5043, 0.6011], ["N", 0.4993, 0.837, 0.6004], ["N", 0.4994, 0.34, 0.6005], ["N", 0.6732, 0.6688, 0.6018], ["N", 0.8348, 0.0052, 0.6012], ["N", 0.6634, 0.1676, 0.5998], ["N", 0.8318, 0.495, 0.6006], ["N", 0.9978, 0.8308, 0.6028], ["N", 0.001, 0.3343, 0.6002], ["Ga", 0.1669, 0.6689, 0.558], ["Ga", 0.3329, 0.0001, 0.559], ["Ga", 0.1665, 0.1667, 0.5577], ["Ga", 0.3344, 0.5005, 0.5581], ["Ga", 0.4999, 0.8343, 0.5578], ["Ga", 0.4999, 0.3343, 0.5582], ["Ga", 0.6679, 0.6659, 0.5587], ["Ga", 0.8341, 0.0012, 0.5582], ["Ga", 0.666, 0.1667, 0.5577], ["Ga", 0.8326, 0.4993, 0.5581], ["Ga", 0.9997, 0.832, 0.5593], ["Ga", 0.9999, 0.3331, 0.5577], ["N", 0.0, 0.5, 0.544], ["N", 0.1667, 0.8333, 0.544], ["N", 0.0, 0.0, 0.544], ["N", 0.1667, 0.3333, 0.544], ["N", 0.3333, 0.6667, 0.544], ["N", 0.3333, 0.1667, 0.544], ["N", 0.5, 0.5, 0.544], ["N", 0.6667, 0.8333, 0.544], ["N", 0.5, 0.0, 0.544], ["N", 0.6667, 0.3333, 0.544], ["N", 0.8333, 0.6667, 0.544], ["N", 0.8333, 0.1667, 0.544], ["Ga", 0.0, 0.5, 0.5011], ["Ga", 0.1667, 0.8333, 0.5011], ["Ga", 0.0, 0.0, 0.5011], ["Ga", 0.1667, 0.3333, 0.5011], ["Ga", 0.3333, 0.6667, 0.5011], ["Ga", 0.3333, 0.1667, 0.5011], ["Ga", 0.5, 0.5, 0.5011], ["Ga", 0.6667, 0.8333, 0.5011], ["Ga", 0.5, 0.0, 0.5011], ["Ga", 0.6667, 0.3333, 0.5011], ["Ga", 0.8333, 0.6667, 0.5011], ["Ga", 0.8333, 0.1667, 0.5011], ["N", 0.1667, 0.6667, 0.4871], ["N", 0.3333, 1.0, 0.4871], ["N", 0.1667, 0.1667, 0.4871], ["N", 0.3333, 0.5, 0.4871], ["N", 0.5, 0.8333, 0.4871], ["N", 0.5, 0.3333, 0.4871], ["N", 0.6667, 0.6667, 0.4871], ["N", 0.8333, 1.0, 0.4871], ["N", 0.6667, 0.1667, 0.4871], ["N", 0.8333, 0.5, 0.4871], ["N", 0.0, 0.8333, 0.4871], ["N", 1.0, 0.3333, 0.4871], ["Ga", 0.1667, 0.6667, 0.4442], ["Ga", 0.3333, 1.0, 0.4442], ["Ga", 0.1667, 0.1667, 0.4442], ["Ga", 0.3333, 0.5, 0.4442], ["Ga", 0.5, 0.8333, 0.4442], ["Ga", 0.5, 0.3333, 0.4442], ["Ga", 0.6667, 0.6667, 0.4442], ["Ga", 0.8333, 1.0, 0.4442], ["Ga", 0.6667, 0.1667, 0.4442], ["Ga", 0.8333, 0.5, 0.4442], ["Ga", 0.0, 0.8333, 0.4442], ["Ga", 1.0, 0.3333, 0.4442], ["N", 0.0, 0.5, 0.4302], ["N", 0.1667, 0.8333, 0.4302], ["N", 0.0, 0.0, 0.4302], ["N", 0.1667, 0.3333, 0.4302], ["N", 0.3333, 0.6667, 0.4302], ["N", 0.3333, 0.1667, 0.4302], ["N", 0.5, 0.5, 0.4302], ["N", 0.6667, 0.8333, 0.4302], ["N", 0.5, 0.0, 0.4302], ["N", 0.6667, 0.3333, 0.4302], ["N", 0.8333, 0.6667, 0.4302], ["N", 0.8333, 0.1667, 0.4302], ["Ga", 0.0, 0.5, 0.3873], ["Ga", 0.1667, 0.8333, 0.3873], ["Ga", 0.0, 0.0, 0.3873], ["Ga", 0.1667, 0.3333, 0.3873], ["Ga", 0.3333, 0.6667, 0.3873], ["Ga", 0.3333, 0.1667, 0.3873], ["Ga", 0.5, 0.5, 0.3873], ["Ga", 0.6667, 0.8333, 0.3873], ["Ga", 0.5, 0.0, 0.3873], ["Ga", 0.6667, 0.3333, 0.3873], ["Ga", 0.8333, 0.6667, 0.3873], ["Ga", 0.8333, 0.1667, 0.3873], ["N", 0.1667, 0.6667, 0.3732], ["N", 0.3333, 1.0, 0.3732], ["N", 0.1667, 0.1667, 0.3732], ["N", 0.3333, 0.5, 0.3732], ["N", 0.5, 0.8333, 0.3732], ["N", 0.5, 0.3333, 0.3732], ["N", 0.6667, 0.6667, 0.3732], ["N", 0.8333, 1.0, 0.3732], ["N", 0.6667, 0.1667, 0.3732], ["N", 0.8333, 0.5, 0.3732], ["N", 0.0, 0.8333, 0.3732], ["N", 1.0, 0.3333, 0.3732], ["H", 0.3333, 1.0, 0.3509], ["H", 0.1667, 0.1667, 0.3509], ["H", 0.3333, 0.5, 0.3509], ["H", 0.5, 0.8333, 0.3509], ["H", 0.6667, 0.6667, 0.3509], ["H", 0.6667, 0.1667, 0.3509], ["H", 0.8333, 0.5, 0.3509], ["H", 0.0, 0.8333, 0.3509], ["H", 1.0, 0.3333, 0.3509], ["Ga", 0.9997, 0.4965, 0.9996], ["Ga", 0.1577, 0.8262, 0.9978], ["Ga", 0.9977, 0.9959, 0.0006], ["Ga", 0.1629, 0.3312, 0.0074], ["Ga", 0.3339, 0.6666, 0.9975], ["Ga", 0.3292, 0.166, 0.9999], ["Ga", 0.5009, 0.4994, 0.9995], ["Ga", 0.665, 0.834, 0.0011], ["Ga", 0.4924, 0.9953, 0.0019], ["Ga", 0.6669, 0.3322, 0.9999], ["Ga", 0.8296, 0.6694, 0.9985], ["Ga", 0.825, 0.1617, 0.0032], ["N", 0.1668, 0.664, 0.0127], ["N", 0.3226, 0.9966, 0.0136], ["N", 0.1636, 0.1651, 0.0152], ["N", 0.3323, 0.4982, 0.0136], ["N", 0.4969, 0.8289, 0.0147], ["N", 0.499, 0.3313, 0.0135], ["N", 0.6633, 0.6655, 0.0139], ["N", 0.8331, 0.9988, 0.0149], ["N", 0.6581, 0.1634, 0.0156], ["N", 0.834, 0.5029, 0.013], ["N", 0.9955, 0.8293, 0.0146], ["N", 0.9951, 0.3286, 0.0157], ["Ga", 0.1673, 0.667, 0.0559], ["Ga", 0.331, 0.9991, 0.0565], ["Ga", 0.1664, 0.1649, 0.058], ["Ga", 0.3353, 0.5021, 0.0572], ["Ga", 0.4996, 0.8324, 0.057], ["Ga", 0.5001, 0.333, 0.0565], ["Ga", 0.6672, 0.6667, 0.0567], ["Ga", 0.8336, 0.9994, 0.0573], ["Ga", 0.6648, 0.1664, 0.0577], ["Ga", 0.8336, 0.5012, 0.0562], ["Ga", 0.9996, 0.8321, 0.0567], ["Ga", 0.9983, 0.3332, 0.0584], ["N", 0.0, 0.5, 0.071], ["N", 0.1667, 0.8333, 0.071], ["N", 0.0, 0.0, 0.071], ["N", 0.1667, 0.3333, 0.071], ["N", 0.3333, 0.6667, 0.071], ["N", 0.3333, 0.1667, 0.071], ["N", 0.5, 0.5, 0.071], ["N", 0.6667, 0.8333, 0.071], ["N", 0.5, 0.0, 0.071], ["N", 0.6667, 0.3333, 0.071], ["N", 0.8333, 0.6667, 0.071], ["N", 0.8333, 0.1667, 0.071], ["Ga", 0.0, 0.5, 0.1139], ["Ga", 0.1667, 0.8333, 0.1139], ["Ga", 0.0, 0.0, 0.1139], ["Ga", 0.1667, 0.3333, 0.1139], ["Ga", 0.3333, 0.6667, 0.1139], ["Ga", 0.3333, 0.1667, 0.1139], ["Ga", 0.5, 0.5, 0.1139], ["Ga", 0.6667, 0.8333, 0.1139], ["Ga", 0.5, 0.0, 0.1139], ["Ga", 0.6667, 0.3333, 0.1139], ["Ga", 0.8333, 0.6667, 0.1139], ["Ga", 0.8333, 0.1667, 0.1139], ["N", 0.1667, 0.6667, 0.1279], ["N", 0.3333, 1.0, 0.1279], ["N", 0.1667, 0.1667, 0.1279], ["N", 0.3333, 0.5, 0.1279], ["N", 0.5, 0.8333, 0.1279], ["N", 0.5, 0.3333, 0.1279], ["N", 0.6667, 0.6667, 0.1279], ["N", 0.8333, 1.0, 0.1279], ["N", 0.6667, 0.1667, 0.1279], ["N", 0.8333, 0.5, 0.1279], ["N", 0.0, 0.8333, 0.1279], ["N", 1.0, 0.3333, 0.1279], ["Ga", 0.1667, 0.6667, 0.1708], ["Ga", 0.3333, 1.0, 0.1708], ["Ga", 0.1667, 0.1667, 0.1708], ["Ga", 0.3333, 0.5, 0.1708], ["Ga", 0.5, 0.8333, 0.1708], ["Ga", 0.5, 0.3333, 0.1708], ["Ga", 0.6667, 0.6667, 0.1708], ["Ga", 0.8333, 1.0, 0.1708], ["Ga", 0.6667, 0.1667, 0.1708], ["Ga", 0.8333, 0.5, 0.1708], ["Ga", 0.0, 0.8333, 0.1708], ["Ga", 1.0, 0.3333, 0.1708], ["N", 0.0, 0.5, 0.1848], ["N", 0.1667, 0.8333, 0.1848], ["N", 0.0, 0.0, 0.1848], ["N", 0.1667, 0.3333, 0.1848], ["N", 0.3333, 0.6667, 0.1848], ["N", 0.3333, 0.1667, 0.1848], ["N", 0.5, 0.5, 0.1848], ["N", 0.6667, 0.8333, 0.1848], ["N", 0.5, 0.0, 0.1848], ["N", 0.6667, 0.3333, 0.1848], ["N", 0.8333, 0.6667, 0.1848], ["N", 0.8333, 0.1667, 0.1848], ["Ga", 0.0, 0.5, 0.2277], ["Ga", 0.1667, 0.8333, 0.2277], ["Ga", 0.0, 0.0, 0.2277], ["Ga", 0.1667, 0.3333, 0.2277], ["Ga", 0.3333, 0.6667, 0.2277], ["Ga", 0.3333, 0.1667, 0.2277], ["Ga", 0.5, 0.5, 0.2277], ["Ga", 0.6667, 0.8333, 0.2277], ["Ga", 0.5, 0.0, 0.2277], ["Ga", 0.6667, 0.3333, 0.2277], ["Ga", 0.8333, 0.6667, 0.2277], ["Ga", 0.8333, 0.1667, 0.2277], ["N", 0.1667, 0.6667, 0.2417], ["N", 0.3333, 1.0, 0.2417], ["N", 0.1667, 0.1667, 0.2417], ["N", 0.3333, 0.5, 0.2417], ["N", 0.5, 0.8333, 0.2417], ["N", 0.5, 0.3333, 0.2417], ["N", 0.6667, 0.6667, 0.2417], ["N", 0.8333, 1.0, 0.2417], ["N", 0.6667, 0.1667, 0.2417], ["N", 0.8333, 0.5, 0.2417], ["N", 0.0, 0.8333, 0.2417], ["N", 1.0, 0.3333, 0.2417], ["H", 0.3333, 1.0, 0.2641], ["H", 0.1667, 0.1667, 0.2641], ["H", 0.3333, 0.5, 0.2641], ["H", 0.5, 0.8333, 0.2641], ["H", 0.6667, 0.6667, 0.2641], ["H", 0.6667, 0.1667, 0.2641], ["H", 0.8333, 0.5, 0.2641], ["H", 0.0, 0.8333, 0.2641], ["H", 1.0, 0.3333, 0.2641], ["O", 0.4396, 0.9403, 0.9645], ["Ti", 0.259, 0.7102, 0.8647], ["O", 0.9525, 0.5811, 0.813], ["O", 0.1784, 0.8645, 0.6591], ["O", 0.6465, 0.8298, 0.6526], ["O", 0.6847, 0.8527, 0.9609], ["O", 0.2377, 0.2972, 0.8231], ["O", 0.4842, 0.4806, 0.8555], ["O", 0.7147, 0.4509, 0.8627], ["O", 0.29, 0.5604, 0.8727], ["O", 0.0495, 0.5198, 0.6523], ["O", 0.053, 0.2302, 0.864], ["Ti", 0.6896, 0.4258, 0.9022], ["Ti", 0.6974, 0.7254, 0.9298], ["Ti", 0.3011, 0.1876, 0.7963], ["O", 0.0106, 0.9828, 0.858], ["O", 0.0258, 0.8316, 0.9089], ["O", 0.5829, 0.1313, 0.8535], ["Al", 0.748, 0.2, 0.8687], ["Ti", 0.9293, 0.5292, 0.6794], ["O", 0.3856, 0.1618, 0.8262], ["Ti", 0.9093, 0.2733, 0.7887], ["O", 0.9922, 0.8604, 0.722], ["Ti", 0.364, 0.9392, 0.764], ["O", 0.5888, 0.974, 0.9143], ["O", 0.7795, 0.1466, 0.9641], ["Ti", 0.8013, 0.4936, 0.779], ["Ti", 0.0407, 0.7261, 0.7437], ["Al", 0.486, 0.3419, 0.6691], ["O", 0.5173, 0.952, 0.751], ["Ti", 0.5039, 0.8308, 0.6686], ["O", 0.3355, 0.6778, 0.6545], ["Ti", 0.9086, 0.5224, 0.8515], ["O", 0.8794, 0.7006, 0.8529], ["O", 0.5053, 0.3307, 0.9102], ["O", 0.4074, 0.9487, 0.8032], ["O", 0.8067, 0.3556, 0.6966], ["O", 0.3065, 0.187, 0.9601], ["O", 0.34, 0.5324, 0.7004], ["Ti", 0.4896, 0.2677, 0.7363], ["O", 0.7794, 0.3281, 0.7937], ["O", 0.0224, 0.0199, 0.6547], ["O", 0.6744, 0.5537, 0.807], ["O", 0.457, 0.8516, 0.8616], ["Al", 0.6411, 0.9436, 0.729], ["O", 0.9126, 0.1354, 0.8105], ["O", 0.3253, 0.2178, 0.6536], ["O", 0.4291, 0.5718, 0.8061], ["O", 0.6454, 0.4055, 0.7555], ["O", 0.0631, 0.6445, 0.8723], ["Ti", 0.8053, 0.7802, 0.7331], ["Ti", 0.1521, 0.0082, 0.9347], ["O", 0.6988, 0.334, 0.9604], ["Ti", 0.0466, 0.8376, 0.8683], ["O", 0.8635, 0.6892, 0.7613], ["O", 0.2855, 0.4133, 0.9227], ["Ti", 0.3942, 0.3483, 0.9364], ["Ti", 0.3381, 0.4783, 0.8398], ["O", 0.5299, 0.7047, 0.9109], ["O", 0.5181, 0.5067, 0.6571], ["O", 0.0228, 0.1847, 0.7013], ["Ti", 0.1991, 0.4989, 0.6762], ["Ti", 0.3989, 0.9158, 0.927], ["O", 0.0635, 0.4444, 0.7035], ["Ti", 0.0543, 0.1315, 0.8289], ["O", 0.8235, 0.6937, 0.9576], ["Ti", 0.6192, 0.8696, 0.8765], ["O", 0.9945, 0.4401, 0.9616], ["Ti", 0.1503, 0.9078, 0.6961], ["Ti", 0.1407, 0.1653, 0.6755], ["O", 0.2378, 0.8811, 0.7271], ["Ti", 0.9171, 0.2572, 0.7119], ["Ti", 0.7459, 0.0144, 0.9356], ["O", 0.2158, 0.0933, 0.7012], ["O", 0.9016, 0.1701, 0.9181], ["O", 0.5194, 0.002, 0.6571], ["O", 0.4801, 0.3885, 0.7069], ["O", 0.1214, 0.0573, 0.8002], ["O", 0.5311, 0.7987, 0.7057], ["O", 0.8032, 0.2022, 0.6528], ["O", 0.7231, 0.0917, 0.7057], ["O", 0.392, 0.3502, 0.7711], ["O", 0.1149, 0.7967, 0.9584], ["Ti", 0.4162, 0.0202, 0.8388], ["O", 0.5149, 0.4977, 0.9591], ["O", 0.2335, 0.8922, 0.8576], ["Ti", 0.5245, 0.524, 0.7805], ["O", 0.2878, 0.7378, 0.9093], ["O", 0.8756, 0.5204, 0.9222], ["O", 0.3191, 0.0143, 0.9195], ["O", 0.1701, 0.3429, 0.6549], ["O", 0.0272, 0.9992, 0.9617], ["O", 0.5313, 0.1827, 0.7098], ["Ti", 0.8388, 0.3346, 0.9403], ["Ti", 0.6682, 0.1856, 0.6779], ["O", 0.0271, 0.6678, 0.7056], ["O", 0.5702, 0.6202, 0.746], ["O", 0.714, 0.6923, 0.6998], ["O", 0.6612, 0.759, 0.8538], ["O", 0.1288, 0.1136, 0.9091], ["O", 0.374, 0.117, 0.7637], ["O", 0.3401, 0.6388, 0.9583], ["O", 0.187, 0.7602, 0.7728], ["O", 0.7362, 0.2765, 0.9031], ["O", 0.9001, 0.2323, 0.7504], ["Al", 0.9635, 0.6945, 0.9362], ["O", 0.0841, 0.4207, 0.7926], ["Ti", 0.9717, 0.0987, 0.8897], ["Ti", 0.677, 0.605, 0.8471], ["Ti", 0.1102, 0.5967, 0.7952], ["O", 0.8868, 0.3522, 0.8526], ["O", 0.7656, 0.9093, 0.7441], ["O", 0.6079, 0.2971, 0.6542], ["O", 0.7675, 0.0464, 0.8689], ["Ti", 0.343, 0.602, 0.9201], ["O", 0.9669, 0.5385, 0.759], ["Ti", 0.5254, 0.5815, 0.7054], ["O", 0.7951, 0.8974, 0.9104], ["O", 0.228, 0.652, 0.8261], ["O", 0.853, 0.6027, 0.6556], ["O", 0.7067, 0.6082, 0.9043]]}, "structure_after_r2scan": {"lattice_angstrom": [[9.567, 5.524, 0.0], [-9.567, 5.524, 0.0], [0.0, 0.0, 45.623]], "sites_fractional": [["Ga", 0.0052, 0.5023, 0.613], ["Ga", 0.169, 0.8393, 0.6187], ["Ga", 0.0011, 0.0005, 0.6144], ["Ga", 0.1695, 0.3354, 0.6135], ["Ga", 0.3323, 0.67, 0.6131], ["Ga", 0.3343, 0.1739, 0.6146], ["Ga", 0.5055, 0.5076, 0.6168], ["Ga", 0.6699, 0.8346, 0.6129], ["Ga", 0.5027, 0.0044, 0.6152], ["Ga", 0.6632, 0.3315, 0.6141], ["Ga", 0.8368, 0.6594, 0.6178], ["Ga", 0.8331, 0.1714, 0.6144], ["N", 0.1687, 0.6752, 0.6006], ["N", 0.3351, 0.0049, 0.6025], ["N", 0.1663, 0.168, 0.5999], ["N", 0.3373, 0.5044, 0.6012], ["N", 0.5006, 0.8365, 0.6004], ["N", 0.5013, 0.3397, 0.6003], ["N", 0.6748, 0.6684, 0.6017], ["N", 0.8358, 0.0044, 0.6012], ["N", 0.6649, 0.1671, 0.5998], ["N", 0.8337, 0.4948, 0.6007], ["N", 0.9995, 0.831, 0.6026], ["N", 0.0029, 0.3343, 0.6001], ["Ga", 0.1671, 0.6689, 0.5581], ["Ga", 0.3333, 0.0003, 0.5591], ["Ga", 0.1668, 0.1668, 0.5577], ["Ga", 0.3346, 0.5005, 0.5582], ["Ga", 0.4999, 0.8343, 0.5578], ["Ga", 0.5001, 0.3344, 0.5582], ["Ga", 0.6681, 0.6659, 0.5587], ["Ga", 0.8341, 0.0011, 0.5582], ["Ga", 0.666, 0.1667, 0.5577], ["Ga", 0.8329, 0.4993, 0.5581], ["Ga", 0.9998, 0.832, 0.5593], ["Ga", 0.0003, 0.3332, 0.5577], ["N", 0.0, 0.5, 0.544], ["N", 0.1667, 0.8333, 0.544], ["N", 0.0, 0.0, 0.544], ["N", 0.1667, 0.3333, 0.544], ["N", 0.3333, 0.6667, 0.544], ["N", 0.3333, 0.1667, 0.544], ["N", 0.5, 0.5, 0.544], ["N", 0.6667, 0.8333, 0.544], ["N", 0.5, 0.0, 0.544], ["N", 0.6667, 0.3333, 0.544], ["N", 0.8333, 0.6667, 0.544], ["N", 0.8333, 0.1667, 0.544], ["Ga", 0.0, 0.5, 0.5011], ["Ga", 0.1667, 0.8333, 0.5011], ["Ga", 0.0, 0.0, 0.5011], ["Ga", 0.1667, 0.3333, 0.5011], ["Ga", 0.3333, 0.6667, 0.5011], ["Ga", 0.3333, 0.1667, 0.5011], ["Ga", 0.5, 0.5, 0.5011], ["Ga", 0.6667, 0.8333, 0.5011], ["Ga", 0.5, 0.0, 0.5011], ["Ga", 0.6667, 0.3333, 0.5011], ["Ga", 0.8333, 0.6667, 0.5011], ["Ga", 0.8333, 0.1667, 0.5011], ["N", 0.1667, 0.6667, 0.4871], ["N", 0.3333, 1.0, 0.4871], ["N", 0.1667, 0.1667, 0.4871], ["N", 0.3333, 0.5, 0.4871], ["N", 0.5, 0.8333, 0.4871], ["N", 0.5, 0.3333, 0.4871], ["N", 0.6667, 0.6667, 0.4871], ["N", 0.8333, 1.0, 0.4871], ["N", 0.6667, 0.1667, 0.4871], ["N", 0.8333, 0.5, 0.4871], ["N", 0.0, 0.8333, 0.4871], ["N", 1.0, 0.3333, 0.4871], ["Ga", 0.1667, 0.6667, 0.4442], ["Ga", 0.3333, 1.0, 0.4442], ["Ga", 0.1667, 0.1667, 0.4442], ["Ga", 0.3333, 0.5, 0.4442], ["Ga", 0.5, 0.8333, 0.4442], ["Ga", 0.5, 0.3333, 0.4442], ["Ga", 0.6667, 0.6667, 0.4442], ["Ga", 0.8333, 1.0, 0.4442], ["Ga", 0.6667, 0.1667, 0.4442], ["Ga", 0.8333, 0.5, 0.4442], ["Ga", 0.0, 0.8333, 0.4442], ["Ga", 1.0, 0.3333, 0.4442], ["N", 0.0, 0.5, 0.4302], ["N", 0.1667, 0.8333, 0.4302], ["N", 0.0, 0.0, 0.4302], ["N", 0.1667, 0.3333, 0.4302], ["N", 0.3333, 0.6667, 0.4302], ["N", 0.3333, 0.1667, 0.4302], ["N", 0.5, 0.5, 0.4302], ["N", 0.6667, 0.8333, 0.4302], ["N", 0.5, 0.0, 0.4302], ["N", 0.6667, 0.3333, 0.4302], ["N", 0.8333, 0.6667, 0.4302], ["N", 0.8333, 0.1667, 0.4302], ["Ga", 0.0, 0.5, 0.3873], ["Ga", 0.1667, 0.8333, 0.3873], ["Ga", 0.0, 0.0, 0.3873], ["Ga", 0.1667, 0.3333, 0.3873], ["Ga", 0.3333, 0.6667, 0.3873], ["Ga", 0.3333, 0.1667, 0.3873], ["Ga", 0.5, 0.5, 0.3873], ["Ga", 0.6667, 0.8333, 0.3873], ["Ga", 0.5, 0.0, 0.3873], ["Ga", 0.6667, 0.3333, 0.3873], ["Ga", 0.8333, 0.6667, 0.3873], ["Ga", 0.8333, 0.1667, 0.3873], ["N", 0.1667, 0.6667, 0.3732], ["N", 0.3333, 1.0, 0.3732], ["N", 0.1667, 0.1667, 0.3732], ["N", 0.3333, 0.5, 0.3732], ["N", 0.5, 0.8333, 0.3732], ["N", 0.5, 0.3333, 0.3732], ["N", 0.6667, 0.6667, 0.3732], ["N", 0.8333, 1.0, 0.3732], ["N", 0.6667, 0.1667, 0.3732], ["N", 0.8333, 0.5, 0.3732], ["N", 0.0, 0.8333, 0.3732], ["N", 1.0, 0.3333, 0.3732], ["H", 0.3333, 1.0, 0.3509], ["H", 0.1667, 0.1667, 0.3509], ["H", 0.3333, 0.5, 0.3509], ["H", 0.5, 0.8333, 0.3509], ["H", 0.6667, 0.6667, 0.3509], ["H", 0.6667, 0.1667, 0.3509], ["H", 0.8333, 0.5, 0.3509], ["H", 0.0, 0.8333, 0.3509], ["H", 1.0, 0.3333, 0.3509], ["Ga", 0.0016, 0.4971, 0.9998], ["Ga", 0.1595, 0.8263, 0.9979], ["Ga", 0.0005, 0.9967, 0.9999], ["Ga", 0.1643, 0.3316, 0.007], ["Ga", 0.336, 0.6664, 0.9976], ["Ga", 0.3321, 0.1668, 0.9999], ["Ga", 0.5022, 0.4989, 0.9991], ["Ga", 0.6675, 0.8345, 0.0004], ["Ga", 0.4945, 0.9953, 0.0014], ["Ga", 0.6693, 0.3332, 0.9997], ["Ga", 0.8317, 0.6696, 0.9982], ["Ga", 0.827, 0.1623, 0.0026], ["N", 0.1692, 0.6646, 0.0128], ["N", 0.3254, 0.9967, 0.0133], ["N", 0.166, 0.1657, 0.0149], ["N", 0.3343, 0.4983, 0.0136], ["N", 0.4996, 0.8295, 0.0144], ["N", 0.5012, 0.3319, 0.0135], ["N", 0.6653, 0.6658, 0.0135], ["N", 0.8355, 0.9995, 0.0145], ["N", 0.6603, 0.1637, 0.0152], ["N", 0.836, 0.5035, 0.0131], ["N", 0.9973, 0.8299, 0.0144], ["N", 0.9964, 0.3288, 0.0155], ["Ga", 0.1676, 0.6672, 0.056], ["Ga", 0.3314, 0.999, 0.0563], ["Ga", 0.1664, 0.1648, 0.0577], ["Ga", 0.3355, 0.502, 0.0571], ["Ga", 0.5001, 0.8325, 0.0568], ["Ga", 0.5005, 0.3331, 0.0564], ["Ga", 0.6673, 0.6668, 0.0564], ["Ga", 0.8339, 0.9995, 0.057], ["Ga", 0.6649, 0.1664, 0.0574], ["Ga", 0.8338, 0.5014, 0.0561], ["Ga", 0.9996, 0.8322, 0.0565], ["Ga", 0.9984, 0.3331, 0.0582], ["N", 0.0, 0.5, 0.071], ["N", 0.1667, 0.8333, 0.071], ["N", 0.0, 0.0, 0.071], ["N", 0.1667, 0.3333, 0.071], ["N", 0.3333, 0.6667, 0.071], ["N", 0.3333, 0.1667, 0.071], ["N", 0.5, 0.5, 0.071], ["N", 0.6667, 0.8333, 0.071], ["N", 0.5, 0.0, 0.071], ["N", 0.6667, 0.3333, 0.071], ["N", 0.8333, 0.6667, 0.071], ["N", 0.8333, 0.1667, 0.071], ["Ga", 0.0, 0.5, 0.1139], ["Ga", 0.1667, 0.8333, 0.1139], ["Ga", 0.0, 0.0, 0.1139], ["Ga", 0.1667, 0.3333, 0.1139], ["Ga", 0.3333, 0.6667, 0.1139], ["Ga", 0.3333, 0.1667, 0.1139], ["Ga", 0.5, 0.5, 0.1139], ["Ga", 0.6667, 0.8333, 0.1139], ["Ga", 0.5, 0.0, 0.1139], ["Ga", 0.6667, 0.3333, 0.1139], ["Ga", 0.8333, 0.6667, 0.1139], ["Ga", 0.8333, 0.1667, 0.1139], ["N", 0.1667, 0.6667, 0.1279], ["N", 0.3333, 1.0, 0.1279], ["N", 0.1667, 0.1667, 0.1279], ["N", 0.3333, 0.5, 0.1279], ["N", 0.5, 0.8333, 0.1279], ["N", 0.5, 0.3333, 0.1279], ["N", 0.6667, 0.6667, 0.1279], ["N", 0.8333, 1.0, 0.1279], ["N", 0.6667, 0.1667, 0.1279], ["N", 0.8333, 0.5, 0.1279], ["N", 0.0, 0.8333, 0.1279], ["N", 1.0, 0.3333, 0.1279], ["Ga", 0.1667, 0.6667, 0.1708], ["Ga", 0.3333, 1.0, 0.1708], ["Ga", 0.1667, 0.1667, 0.1708], ["Ga", 0.3333, 0.5, 0.1708], ["Ga", 0.5, 0.8333, 0.1708], ["Ga", 0.5, 0.3333, 0.1708], ["Ga", 0.6667, 0.6667, 0.1708], ["Ga", 0.8333, 1.0, 0.1708], ["Ga", 0.6667, 0.1667, 0.1708], ["Ga", 0.8333, 0.5, 0.1708], ["Ga", 0.0, 0.8333, 0.1708], ["Ga", 1.0, 0.3333, 0.1708], ["N", 0.0, 0.5, 0.1848], ["N", 0.1667, 0.8333, 0.1848], ["N", 0.0, 0.0, 0.1848], ["N", 0.1667, 0.3333, 0.1848], ["N", 0.3333, 0.6667, 0.1848], ["N", 0.3333, 0.1667, 0.1848], ["N", 0.5, 0.5, 0.1848], ["N", 0.6667, 0.8333, 0.1848], ["N", 0.5, 0.0, 0.1848], ["N", 0.6667, 0.3333, 0.1848], ["N", 0.8333, 0.6667, 0.1848], ["N", 0.8333, 0.1667, 0.1848], ["Ga", 0.0, 0.5, 0.2277], ["Ga", 0.1667, 0.8333, 0.2277], ["Ga", 0.0, 0.0, 0.2277], ["Ga", 0.1667, 0.3333, 0.2277], ["Ga", 0.3333, 0.6667, 0.2277], ["Ga", 0.3333, 0.1667, 0.2277], ["Ga", 0.5, 0.5, 0.2277], ["Ga", 0.6667, 0.8333, 0.2277], ["Ga", 0.5, 0.0, 0.2277], ["Ga", 0.6667, 0.3333, 0.2277], ["Ga", 0.8333, 0.6667, 0.2277], ["Ga", 0.8333, 0.1667, 0.2277], ["N", 0.1667, 0.6667, 0.2417], ["N", 0.3333, 1.0, 0.2417], ["N", 0.1667, 0.1667, 0.2417], ["N", 0.3333, 0.5, 0.2417], ["N", 0.5, 0.8333, 0.2417], ["N", 0.5, 0.3333, 0.2417], ["N", 0.6667, 0.6667, 0.2417], ["N", 0.8333, 1.0, 0.2417], ["N", 0.6667, 0.1667, 0.2417], ["N", 0.8333, 0.5, 0.2417], ["N", 0.0, 0.8333, 0.2417], ["N", 1.0, 0.3333, 0.2417], ["H", 0.3333, 1.0, 0.2641], ["H", 0.1667, 0.1667, 0.2641], ["H", 0.3333, 0.5, 0.2641], ["H", 0.5, 0.8333, 0.2641], ["H", 0.6667, 0.6667, 0.2641], ["H", 0.6667, 0.1667, 0.2641], ["H", 0.8333, 0.5, 0.2641], ["H", 0.0, 0.8333, 0.2641], ["H", 1.0, 0.3333, 0.2641], ["O", 0.4542, 0.9452, 0.9634], ["Ti", 0.2748, 0.7148, 0.864], ["O", 0.965, 0.5825, 0.8129], ["O", 0.182, 0.864, 0.6587], ["O", 0.6447, 0.8244, 0.6524], ["O", 0.6957, 0.8549, 0.9604], ["O", 0.2515, 0.2996, 0.8224], ["O", 0.4991, 0.4796, 0.8554], ["O", 0.7289, 0.4527, 0.8623], ["O", 0.3049, 0.5644, 0.8719], ["O", 0.0512, 0.5157, 0.6523], ["O", 0.0704, 0.2325, 0.864], ["Ti", 0.6999, 0.429, 0.9017], ["Ti", 0.7047, 0.7256, 0.9291], ["Ti", 0.3172, 0.1917, 0.7962], ["O", 0.0241, 0.984, 0.8576], ["O", 0.0341, 0.8323, 0.9087], ["O", 0.5996, 0.1362, 0.8528], ["Al", 0.7626, 0.2039, 0.8687], ["Ti", 0.9342, 0.5311, 0.6791], ["O", 0.4022, 0.1691, 0.8263], ["Ti", 0.9229, 0.2744, 0.7887], ["O", 0.9997, 0.8595, 0.7218], ["Ti", 0.3728, 0.9412, 0.7636], ["O", 0.6047, 0.9778, 0.9132], ["O", 0.7905, 0.1537, 0.9632], ["Ti", 0.8128, 0.4931, 0.7789], ["Ti", 0.0501, 0.727, 0.7434], ["Al", 0.4915, 0.342, 0.6693], ["O", 0.5256, 0.9521, 0.7507], ["Ti", 0.5056, 0.8287, 0.6693], ["O", 0.3374, 0.6779, 0.6545], ["Ti", 0.9244, 0.5256, 0.8516], ["O", 0.8935, 0.7034, 0.8524], ["O", 0.5148, 0.3315, 0.9096], ["O", 0.4172, 0.9529, 0.8031], ["O", 0.815, 0.3558, 0.696], ["O", 0.3147, 0.1834, 0.9597], ["O", 0.349, 0.5326, 0.6998], ["Ti", 0.5037, 0.271, 0.7361], ["O", 0.7929, 0.3289, 0.7938], ["O", 0.0269, 0.0219, 0.6543], ["O", 0.6863, 0.5546, 0.8067], ["O", 0.471, 0.8565, 0.8613], ["Al", 0.6499, 0.9435, 0.7289], ["O", 0.929, 0.1372, 0.8103], ["O", 0.3303, 0.2194, 0.6535], ["O", 0.4385, 0.5759, 0.8067], ["O", 0.6644, 0.404, 0.7538], ["O", 0.0786, 0.6509, 0.8722], ["Ti", 0.8127, 0.7789, 0.7335], ["Ti", 0.163, 0.0079, 0.9352], ["O", 0.703, 0.3383, 0.9602], ["Ti", 0.0611, 0.8384, 0.8684], ["O", 0.8735, 0.6883, 0.7612], ["O", 0.2942, 0.4126, 0.9217], ["Ti", 0.4009, 0.3449, 0.9357], ["Ti", 0.3527, 0.4782, 0.8404], ["O", 0.5383, 0.7035, 0.911], ["O", 0.5246, 0.5062, 0.6568], ["O", 0.0261, 0.1841, 0.7007], ["Ti", 0.2038, 0.4982, 0.6767], ["Ti", 0.4139, 0.919, 0.9259], ["O", 0.0713, 0.4445, 0.7042], ["Ti", 0.0703, 0.1329, 0.8284], ["O", 0.8287, 0.6915, 0.9572], ["Ti", 0.6358, 0.8751, 0.876], ["O", 0.0017, 0.4482, 0.9616], ["Ti", 0.1571, 0.9078, 0.6959], ["Ti", 0.1457, 0.1651, 0.6753], ["O", 0.2487, 0.8833, 0.7266], ["Ti", 0.9234, 0.2579, 0.712], ["Ti", 0.7593, 0.0176, 0.9353], ["O", 0.2204, 0.0925, 0.7009], ["O", 0.9169, 0.1643, 0.9179], ["O", 0.5235, 0.0003, 0.6569], ["O", 0.4893, 0.3902, 0.707], ["O", 0.1372, 0.0596, 0.7997], ["O", 0.5393, 0.7978, 0.7061], ["O", 0.8078, 0.2001, 0.6526], ["O", 0.7293, 0.0921, 0.7057], ["O", 0.4117, 0.3566, 0.7713], ["O", 0.1212, 0.8001, 0.9583], ["Ti", 0.4305, 0.0253, 0.8387], ["O", 0.5183, 0.4925, 0.9589], ["O", 0.2485, 0.8976, 0.8575], ["Ti", 0.5369, 0.5314, 0.7815], ["O", 0.3014, 0.7397, 0.9092], ["O", 0.8847, 0.5239, 0.9214], ["O", 0.3282, 0.012, 0.9189], ["O", 0.1745, 0.3435, 0.6547], ["O", 0.0324, 0.0008, 0.9609], ["O", 0.5384, 0.1835, 0.7087], ["Ti", 0.8442, 0.3396, 0.9409], ["Ti", 0.6735, 0.1847, 0.6776], ["O", 0.038, 0.6689, 0.7053], ["O", 0.5827, 0.6222, 0.7461], ["O", 0.7234, 0.6939, 0.6997], ["O", 0.6734, 0.7603, 0.8535], ["O", 0.1466, 0.1146, 0.9088], ["O", 0.387, 0.1209, 0.7632], ["O", 0.3488, 0.6388, 0.9586], ["O", 0.196, 0.7641, 0.7725], ["O", 0.75, 0.2791, 0.9032], ["O", 0.9094, 0.2307, 0.7506], ["Al", 0.9707, 0.6964, 0.9361], ["O", 0.0971, 0.4236, 0.7922], ["Ti", 0.9896, 0.0988, 0.8891], ["Ti", 0.6917, 0.6075, 0.8472], ["Ti", 0.1226, 0.5992, 0.7947], ["O", 0.9029, 0.3554, 0.8527], ["O", 0.7752, 0.9105, 0.7439], ["O", 0.6126, 0.2964, 0.6541], ["O", 0.7823, 0.0502, 0.868], ["Ti", 0.3522, 0.6019, 0.9205], ["O", 0.9792, 0.5403, 0.7587], ["Ti", 0.5351, 0.584, 0.7056], ["O", 0.7998, 0.8946, 0.9092], ["O", 0.2405, 0.6595, 0.8257], ["O", 0.8578, 0.6038, 0.6554], ["O", 0.7161, 0.6105, 0.9029]]}, "definitions": "The barrier for holes is the channel's valence edge less the insulator's, and that for electrons is the insulator's conduction edge less the channel's. By our own rule, the glass's valence edge passes over one filled level for every 20 anions, which in oxides usually puts it 0.2 to 0.7 eV under the highest, and with nitrogen can put it further. Its conduction edge passes over up to as many empty levels that are spread over fewer than ten atoms.", "run_times": ["r²SCAN and HSE06 on the channel's crystal (4 atoms): 11 s on 16 vCPUs (Intel Xeon).", "melt, quench and vibrations of the glass with PET-MAD, 6 runs (106 atoms): 2,330 to 3,290 s each on 4 vCPUs (AMD EPYC).", "r²SCAN relaxation of the glass in the DFT code, 6 runs (106 atoms): 191 to 702 s each on 16 vCPUs (AMD EPYC, Intel Xeon).", "levels of the glass in the DFT code, once with HSE06 and twice with dielectric-dependent PBE0, 6 runs (106 atoms): 245 to 395 s each on 16 vCPUs (AMD EPYC).", "melt and quench of the insulator on the channel with PET-MAD, 10 runs (289 atoms): 728 to 3,036 s each on 16 vCPUs (AMD EPYC, Intel Xeon).", "r²SCAN relaxation of the stack in the DFT code, 10 runs (379 atoms): 353 to 737 s each on 16 vCPUs (AMD EPYC, Intel Xeon)."]}